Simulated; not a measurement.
{"formula": "Ag4HfTe4", "space_group": "I-42m", "property": "electronic permittivity and Born charges", "method": {"name": "HSE06 perturbation theory, with the ions held, on the structure from r²SCAN+rVV10", "program": "dft", "known_error": "In our tests of HSE06 on 19 crystals without moments, the electronic permittivity was typically 2% from the measured one, and at worst 35% too low."}, "notes": ["The indices and the reflectance, at normal incidence, hold well below the gap and above the vibrations, and the polarisability is by Clausius and Mossotti's relation. A single permittivity is a mean over directions, and the single index and the reflectance follow from the mean electronic permittivity. The principal indices are listed lowest first, and the birefringence is their spread.", "Tensors have x along a and y in the plane of a and b, and a Born tensor is that of the atom at its site's listed position, with a row for each direction of the field. An element's sites are numbered in the structure's order.", "The structure's stability wasn't tested in HSE06.", "The values leave out spin–orbit coupling.", "The remaining notes are on the crystal's structure and ground state.", "r²SCAN+rVV10 puts Cu's and Ag's filled d levels too high, so such a compound's gap is typically 0.6 to 1.1 eV too narrow, and can close.", "With spin–orbit coupling a gap in r²SCAN+rVV10 is usually too narrow, so it needn't be nearer the real one than the gap without."], "caution": "Some of these results are doubtful; see the notes after them.", "structure": {"cell": {"a": 6.438, "c": 12.875}, "sites": [["Ag", "4c", 0, 0.5, 0], ["Ag", "4e", 0, 0, 0.2443], ["Hf", "2a", 0, 0, 0], ["Te", "8i", 0.2494, 0.2494, 0.1236]], "relaxed_in": "r²SCAN+rVV10", "starting_structure": "a calculated one from the Alexandria database"}, "values": {"electronic_permittivity": 7.26, "refractive_index": 2.69, "principal_refractive_indices": [2.691, 2.695, 2.695], "birefringence": 0.004, "reflectance_below_the_gap": 0.21, "electronic_polarisability_Å3_per_formula_unit": 43.0, "electronic_permittivity_tensor": [[7.26, 0, 0], [0, 7.26, 0], [0, 0, 7.24]], "born_charges_e": [{"site": "Ag1", "mean": 0.62, "tensor": [[0.62, 0, 0], [0, 0.67, 0], [0, 0, 0.56]]}, {"site": "Ag2", "mean": 1.05, "tensor": [[1.04, -0.25, 0], [-0.25, 1.04, 0], [0, 0, 1.06]]}, {"site": "Hf", "mean": 2.04, "tensor": [[2.03, 0, 0], [0, 2.03, 0], [0, 0, 2.05]]}, {"site": "Te", "mean": -1.34, "tensor": [[-1.35, -0.64, -0.66], [-0.64, -1.35, -0.66], [-0.59, -0.59, -1.32]]}]}, "ground_state": {"method": "r²SCAN+rVV10", "program": "dft", "energy_above_hull_meV_per_atom": 60, "magnetic_order": "none"}, "notes_on_the_results": {"notes": ["Those differ slightly, which adds to the error of any difference between the runs, and can by itself fail a check.", "The field's first k-mesh was too coarse, so HSE06's response is from a finer one."]}, "run_times": {"this_property": ["HSE06 single point (9 atoms, 16 k-points): 14 s on 16 vCPUs (AMD EPYC).", "HSE06 DFPT permittivity and Born charges with their ground state (9 atoms, 16 k-points): 7.8 min on 16 vCPUs (AMD EPYC).", "r²SCAN DFPT permittivity and Born charges with their ground state (9 atoms, 16 k-points): 1.9 min on 4 vCPUs (AMD EPYC).", "r²SCAN DFPT permittivity and Born charges with their ground state (9 atoms, 75 k-points, further k-points of its own for the field's response): 28 s on 16 vCPUs (AMD EPYC).", "HSE06 DFPT permittivity and Born charges with their ground state (9 atoms, 75 k-points, further k-points of its own for the field's response): 2.4 min on 32 vCPUs (AMD EPYC).", "Together these used 3.7 vCPU-hours."]}}